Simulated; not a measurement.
{"formula": "Eu2Au6Al3", "space_group": "R-3c", "property": "electric field gradients and quadrupole couplings", "method": {"name": "r²SCAN", "program": "dft", "known_error": "These runs use the DFT code's usual PAW data, as the ground state did."}, "notes": ["The gradients are for atoms at rest. Vzz is the tensor's principal value of largest size. A coupling is the size of eQVzz/h, for the isotope's tabulated quadrupole moment Q (Stone, IAEA, INDC(NDS)-0833, 2021).", "Spin–orbit coupling is left out, which can move the gradients at and beside Eu and Au. In our tests it moved some heavy elements' by next to nothing, and Bi's in Bi₂Se₃ by over half.", "We haven't compared a gradient at Eu with measurement, so the known error doesn't cover it.", "The gradients are those of the magnetic state, whose order, uneven filling of the orbitals or slight distortion can give a site a gradient or an asymmetry that the structure's symmetry forbids. Where it makes a site's atoms differ, the largest is given. An NQR line leaves out the hyperfine field of that order, which would split it.", "The remaining notes are on the crystal's structure and ground state.", "r²SCAN puts Eu's filled 4f levels too high, which narrows the gap of a compound of divalent Eu or closes it, and its volume can be 5% too small.", "r²SCAN can choose the wrong magnetic order in a metal."], "caution": "Some of these results are doubtful; see the notes after them.", "values": {"sites": {"Eu": {"Vzz_1e21_V_per_m2": 4.68, "asymmetry": 0.0, "isotope": "151Eu", "quadrupole_coupling_size_MHz": 102, "highest_NQR_line_MHz": 30.6}, "Au": {"Vzz_1e21_V_per_m2": 19.8, "asymmetry": 0.66, "Vzz_axis": "at 66° to its shortest bond (to Al)", "isotope": "197Au", "quadrupole_coupling_size_MHz": 263, "highest_NQR_line_MHz": 141}, "Al": {"Vzz_1e21_V_per_m2": -1.36, "asymmetry": 0.56, "isotope": "27Al", "quadrupole_coupling_size_MHz": 4.84, "highest_NQR_line_MHz": 1.38}}}, "structure": {"cell": {"a": 8.402, "c": 21.732}, "sites": [["Eu", "12c", 0, 0, 0.0894], ["Au", "36f", 0.0185, 0.3724, 0.3486], ["Al", "18e", 0.1931, 0, 0.25]], "relaxed_in": "r²SCAN", "starting_structure": "a calculated one from the Materials Project"}, "ground_state": {"method": "r²SCAN", "program": "dft", "energy_above_hull_meV_per_atom": 0, "magnetic_order": "ferromagnetic", "kind_of_order_is_decided_in_this_method": false}, "notes_on_the_results": {"notes": ["By Löwdin's projections in the DFT code, Au's d orbitals hold 9.64 electrons, and dxy + dx²−y² − (dxz + dyz)/2 − dz² is −0.04, with z along the axis of Vzz. These counts move charge from anions to cations, so they compare only between sites with like neighbours, and to about 0.03 electron. A positive imbalance makes Vzz more positive, but uneven p orbitals, which aren't counted, often outweigh it.", "The gradient at Au is less sure than the known error says. Those of linear gold(I) were 11 to 38% too small, and those of square-planar gold(III) up to 1.9 mm/s off, most of all where the measured one is near zero.", "At Eu and Al, a coarser mesh of k-points may change the gradient by up to a quarter, or by 0.04 × 10²¹ V/m² where it is small.", "The remaining notes are on the crystal's structure and ground state.", "The magnetic order is undecided, since the lowest states are too close to rank with confidence.", "Spin–orbit coupling takes the ground state's density of states at the Fermi level from 0.56 to 0.71 per eV per atom. So large a change may come from a sharp peak, and is then unreliable."]}, "run_times": {"this_property": ["r²SCAN single point with electric field gradients (22 atoms, 432 k-points, spin-polarised): 3.1 min on 16 vCPUs (Intel Xeon).", "r²SCAN single point with electric field gradients on a coarser k-mesh as a check (22 atoms, 6×6×6 k-mesh, spin-polarised): 2.9 min on 16 vCPUs (Intel Xeon).", "r²SCAN single point (22 atoms, 6×6×6 k-mesh, spin-polarised): 82 s on 16 vCPUs (AMD EPYC).", "Together these used 2.0 vCPU-hours."]}}